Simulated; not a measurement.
{"formula": "MgSeO4", "space_group": "Cmcm", "property": "point defect", "of": {"defect": "F on O's site", "site": ["O", "8f", 0, 0.2444, 0.0406]}, "method": {"name": "r²SCAN supercell at one k-point, searched from several starting structures in PBEsol, corrected for its size, and set against HSE06's band edges", "program": "VASP 6.6.1, with our DFT code for the band edges and the permittivity, and pydefect 0.10.1 for the correction", "known_error": "Twenty donors' levels were 0.15 eV from measured ones on average, but the seven deeper than 0.1 eV were 0.4 off and the worst 1.4; formation energies were 0.5 eV off for Schottky and Frenkel pairs, nearly all in halides, and a like calculation of neutral oxygen vacancies was 0.8 eV off."}, "notes": ["Charges from +1 to −1 were calculated, in a supercell of 96 atoms whose images lie 10.9 Å apart. There, at one mean-value k-point, away from Γ, VASP relaxed twelve defect structures with PBEsol, and then, with r²SCAN, the best at each charge that the defect held. A relaxation stops, often at its first step in the second functional, once it is predicted to gain under 4 meV more in the first or 8 meV in the second, and that gain is counted. One that runs out of steps may have up to 50 meV left. The size correction (after Kumagai and Oba) uses a static permittivity of 5.5 to 9.4 by axis. Of two sites it is on the one that is lowest at a charge of +1, by 0.10 eV in PBEsol. Its other charges were started only there, and on another site its levels may differ.", "The remaining notes are on the crystal's structure and ground state.", "The gap in r²SCAN is typically 20 to 30% too narrow, by our tests."], "caution": "Some of these results are doubtful; see the notes after them.", "structure": {"cell": {"a": 5.441, "b": 8.197, "c": 6.504}, "sites": [["Mg", "4a", 0, 0, 0], ["Se", "4c", 0, 0.3517, 0.25], ["O", "8f", 0, 0.2444, 0.0406], ["O", "8g", 0.2472, 0.4717, 0.25]], "relaxed_in": "r²SCAN", "starting_structure": "a calculated one from the Materials Project"}, "values": {"host_band_gap_eV": 5.34, "stable_charges": [1, 0, -1], "transition_levels": [{"charges": "+1/0", "above_valence_band_eV": 2.43, "below_conduction_band_eV": 2.92}, {"charges": "0/-1", "above_valence_band_eV": 2.82, "below_conduction_band_eV": 2.52}], "formation_energy_with_fermi_level_at_valence_band_top_eV": {"+1": -0.38, "0": 2.04, "-1": 4.86}, "formation_energy_with_fermi_level_in_mid_gap_eV": 2.04, "growth_for_these_energies": {"chemical_potentials_from_elements_at_0_K_eV": {"F": -2.79, "O": -0.45}, "in_equilibrium_with": ["solid MgSeO₃ (structure by analogy)", "solid MgSe₂O₅ from the Materials Project", "solid Mg₂(SeO₃)F₂ (structure by analogy)"]}, "unpaired_electrons": {"+1": 0, "0": 1, "-1": 0}, "capture_of_a_carrier": {"charge_before": -1, "captures": "hole", "zero_phonon_line_eV": 2.82, "relaxation_energy_eV": 1.33, "mean_phonon_energy_meV": 48, "huang_rhys_factor": 27.7, "classical_barrier_to_nonradiative_capture_eV": 0.41, "emission_peak_if_radiative_eV": 1.48, "emission_width_at_300_K_eV": 0.7}}, "ground_state": {"method": "r²SCAN", "program": "our DFT code", "energy_above_hull_meV_per_atom": 0, "magnetic_order": "none"}, "notes_on_the_results": {"notes": ["Aligned by the mean electrostatic potential, HSE06's valence-band top lies 0.88 eV below r²SCAN's, and its conduction-band bottom 0.48 eV above r²SCAN's, whose gap is 3.99 eV with the supercell's settings. Unless it is said below, a deep level stays put while those edges move, so its depth changes by that edge's shift.", "At a charge of +1, it has 1 Se at 1.77 Å and 1 Mg at 2.18 Å, where O had 1 Se at 1.62 Å and 1 Mg at 2.02 Å. At a charge of 0, with one unpaired electron and 96% of the atoms' spin on one F, one Se and three O, it has 1 Mg at 1.93 Å and 1 Se at 2.12 Å, where O had 1 Se at 1.62 Å and 1 Mg at 2.02 Å, and lies 0.5 Å off the site. At a charge of −1, it has 1 Mg at 1.88 Å, where O had 1 Se at 1.62 Å and 1 Mg at 2.02 Å (of which 1 Se is now 2.55 Å away), and lies 1.0 Å off the site.", "By these energies the crystal can't form from O₂ at 1000 K and 1 bar (−1.10 eV for O), so the growth that needs the least of that gas is taken, whether or not it is the best.", "At a charge of −1 the defect can capture a hole from the valence-band top, which frees 2.82 eV. The atoms then move, by 3.5 amu^½ Å in mass-weighted distance, and give 1.33 eV to phonons, so the emission peaks at 1.48 eV. Of that relaxation, 0.36 eV is the correction for the cell's size, mostly for the ions' polarisation beyond it. The motion and its forces are only those within the cell. By the forces that set off that motion, the phonons' mean energy is 48 meV, and so the Huang–Rhys factor is 28. That makes the band 0.60 eV wide at half its height in the cold, and 0.70 eV at 300 K. The two states' parabolas cross 0.41 eV up, which is the classical barrier to capture without light. Any error in HSE06's gap passes into these energies. Stiff modes rule the phonons' mean energy, so the Huang–Rhys factor is a lower bound. The hole is taken from its band's edge, though by this method it first traps itself in this crystal, by 0.73 eV, which would lower the zero-phonon line by as much. In our tests in GaN, this method's emission peaks were 0.15 to 0.9 eV too low.", "With the Fermi level less than 0.38 eV above the valence-band top, or less than 0.48 eV below the conduction-band bottom, its energy is below zero, so it would form until it had pushed the Fermi level back.", "Only the nearest neighbours are listed, so longer bonds may be left out. HSE06 often makes so wide a gap too narrow, by a few tenths of an eV or, in the widest, by over 2 eV, so levels may lie further from one edge or both than is given, and one just inside the true gap may be missed. The edges' error also passes into the formation energies of charged states, and of those with a shallow or localised carrier."]}, "run_times": {"this_property": ["Our DFT code, r²SCAN single point (12 atoms, 60 k-points): 7 s on 4 vCPUs (AMD EPYC).", "Our DFT code, HSE06 single point with band energies (12 atoms, 45 k-points, bands at 2 k-points): 25 s on 16 vCPUs (AMD EPYC).", "Our DFT code, r²SCAN single point with band energies (12 atoms, 180 k-points, bands at 4 k-points): 11 s on 4 vCPUs (AMD EPYC).", "Our DFT code, r²SCAN DFPT Γ-point phonons, permittivity and Born charges with their ground state (12 atoms, 60 k-points, further k-points of its own for the field's response): 22 s on 16 vCPUs (AMD EPYC).", "pydefect, finite-size charge corrections, 12 runs: 2 to 4 s each on 4 vCPUs (AMD EPYC), summing to 30 s.", "Its runs, timed or not, include those on the perfect crystal, and any on an element, but not those behind its hull of competing phases."]}}